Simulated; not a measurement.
{"formula": "InCl", "space_group": "Cmcm", "property": "infrared spectrum", "method": {"name": "r²SCAN+rVV10, from the harmonic vibrations at Γ and the Born charges, with the response to a field in r²SCAN", "program": "dft", "known_error": "In our tests of r²SCAN on 200 measured infrared and Raman lines of 41 crystals, half of the frequencies were within 1.6% and nine in ten within 7%, soft ones worst, but no intensity was compared with a measurement."}, "notes": ["By symmetry, the optical modes are 2Ag + 2B1g + 2B3g, seen in Raman spectra alone; and B1u + B2u + B3u, seen in infrared spectra alone.", "The lines are at their harmonic, transverse frequencies. Stability away from Γ wasn't calculated. Intensities are areas, averaged over directions and for a mole of the formula as it's written. A relative one has the largest as 100, and is null where symmetry forbids the line. Brackets give the direction of the field that is absorbed. Only the main shares of the kinetic energy are given.", "The remaining notes are on the crystal's structure and ground state.", "The gap of a halide in r²SCAN+rVV10 is typically 25 to 35% too narrow, by our tests."], "caution": "Some of these results are doubtful; see the notes after them.", "structure": {"cell": {"a": 4.187, "b": 12.122, "c": 4.434}, "sites": [["In", "4c", 0, 0.1075, 0.25], ["Cl", "4c", 0, 0.3395, 0.25]], "relaxed_in": "r²SCAN+rVV10", "starting_structure": "a calculated one from the Materials Project"}, "values": {"infrared_active_lines": 3, "strongest_line_cm-1": 105, "its_intensity_km_per_mol": 231, "total_intensity_km_per_mol": 581, "highest_polar_longitudinal_frequency_cm-1": 205, "lines": [{"frequency_cm-1": 24, "symmetry": "B1g", "relative_intensity": null, "raman_active": true, "kinetic_energy": "In 100%"}, {"frequency_cm-1": 36, "symmetry": "B1u (∥ c)", "relative_intensity": 90, "raman_active": false, "kinetic_energy": "Cl 76%, In 24%"}, {"frequency_cm-1": 50, "symmetry": "B3g", "relative_intensity": null, "raman_active": true, "kinetic_energy": "In 100%"}, {"frequency_cm-1": 69, "symmetry": "B3u (∥ a)", "relative_intensity": 62, "raman_active": false, "kinetic_energy": "Cl 76%, In 24%"}, {"frequency_cm-1": 93, "symmetry": "Ag", "relative_intensity": null, "raman_active": true, "kinetic_energy": "In 91%"}, {"frequency_cm-1": 105, "symmetry": "B2u (∥ b)", "relative_intensity": 100, "raman_active": false, "kinetic_energy": "Cl 76%, In 24%"}, {"frequency_cm-1": 107, "symmetry": "B1g", "relative_intensity": null, "raman_active": true, "kinetic_energy": "Cl 100%"}, {"frequency_cm-1": 108, "symmetry": "B3g", "relative_intensity": null, "raman_active": true, "kinetic_energy": "Cl 100%"}, {"frequency_cm-1": 140, "symmetry": "Ag", "relative_intensity": null, "raman_active": true, "kinetic_energy": "Cl 91%"}]}, "ground_state": {"method": "r²SCAN+rVV10", "program": "dft", "energy_above_hull_meV_per_atom": 7, "magnetic_order": "none"}, "notes_on_the_results": {"notes": ["The second strongest line, at 36 cm⁻¹, is 90% as strong as the strongest, so a small error could make them change places.", "The Born charges, as means over directions and each element's atoms, are 2.31 for In and −2.31 for Cl.", "The polar mode at 36 cm⁻¹ is so soft that a small error in the forces would move it far.", "The remaining notes are on the crystal's structure and ground state.", "The crystal's relaxation began in space group Cmc2_1 with 4 atoms in the primitive cell, and ended within 0.03 Å of the higher symmetry of space group Cmcm."]}, "run_times": {"this_property": ["r²SCAN+rVV10 finite-difference Γ-point phonons with their ground state, 2 runs (4 atoms): 14 s (200 k-points) and 24 s (768 k-points) on 16 vCPUs (AMD EPYC).", "r²SCAN DFPT permittivity and Born charges with their ground state (4 atoms, 200 k-points, further k-points of its own for the field's response): 25 s on 4 vCPUs (AMD EPYC).", "Together these used 12 vCPU-minutes."]}}